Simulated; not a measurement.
{"formula": "RbThReN4", "space_group": "P2_1/m", "property": "spin–orbit splittings at the band edges", "method": {"name": "r²SCAN with spin–orbit coupling", "program": "dft", "known_error": "In our tests on 11 semiconductors with no atom heavier than tellurium, r²SCAN's split-off energies were typically 5% under the measured ones (in Carrier and Wei, arXiv:cond-mat/0403409), while its gaps are usually too narrow, and its spin splittings have had only one test against measurement (Sakano et al., arXiv:1205.3005)."}, "notes": ["The bands, and so the gap, were made self-consistent with spin–orbit coupling, with no atom moved.", "The crystal has an inversion, which with time reversal keeps every level twofold, so no band's spins are split.", "Coordinates of k are in the reciprocal axes of the conventional cell.", "The remaining notes are on the crystal's structure and ground state.", "The gap in r²SCAN is typically 20 to 30% too narrow, by our tests."], "values": {"r²SCAN_gap_without_the_coupling_eV": 2.72, "r²SCAN_gap_with_the_coupling_eV": 2.69, "valence_top_at": "near k = (0, 0.31, 0)", "conduction_bottom_at": "zone-boundary point k = (0.5, 0, 0)", "valence_spin_splitting_meV": 0, "valence_spin_splitting_coefficient_α_eV_Å": 0, "conduction_spin_splitting_meV": 0, "conduction_spin_splitting_coefficient_α_eV_Å": 0}, "structure": {"cell": {"a": 6.229, "b": 5.963, "c": 7.945, "beta": 104.99}, "sites": [["Rb", "2e", 0.2085, 0.25, 0.4244], ["Th", "2e", 0.2814, 0.25, 0.9412], ["Re", "2e", 0.754, 0.25, 0.8461], ["N", "2e", 0.9445, 0.25, 0.0559], ["N", "2e", 0.941, 0.25, 0.7068], ["N", "4f", 0.4371, 0.5137, 0.1673]], "relaxed_in": "r²SCAN", "starting_structure": "a calculated one from the Alexandria database"}, "ground_state": {"method": "r²SCAN", "program": "dft", "energy_above_hull_meV_per_atom": 8, "magnetic_order": "none"}, "notes_on_the_results": {"notes": ["Without the coupling, neither edge is a threefold level that lies clear of the other bands, so no split-off energy is given."]}, "run_times": {"this_property": ["r²SCAN+SOC single point with band energies (14 atoms, 36 k-points, with a search for the band edges over many further k-points): 20 s on 16 vCPUs (Intel Xeon)."]}}